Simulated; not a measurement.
{"formula": "Ni12Pt2Si7", "space_group": "P-6", "property": "relaxed structure and formation energy", "method": {"name": "r²SCAN", "program": "dft", "known_error": "On alloys and other crystals with few anions or none in our tests, it missed measured formation enthalpies by 0.05 eV per atom and volumes by 1.5% on average. Its competing phases and elements may have used any of our builds. Put on one zero, their energies agreed within 0.13 meV per atom in nine of ten, but about one magnetic run in fifty ended in another state."}, "notes": ["A learned potential took the relaxation's first steps, and DFT finished it. No distortion of lower symmetry was looked for, except any that an order of spins or orbitals brings, so the crystal may be unstable against one.", "The values with spin–orbit coupling rest on a further run, with no atom moved. All the others leave it out.", "The hull is built from a list of measured and predicted phases of these elements, in the same method. Most of those were relaxed by a learned potential and then loosely by DFT, which in a few left the potential's cell as it was.", "In our tests the cohesive energies of 22 transition metals missed by 0.4 eV per atom on average, and a compound carries its elements' errors in proportion.", "The states at the Fermi level are averaged over about 0.1 eV.", "A label such as Ni1 counts that element's sites, in the structure's order.", "The formation energy is relative to ferromagnetic fcc Ni, fcc Pt and diamond Si.", "Our list of phases has no other structure of this formula, so none was compared."], "structure": {"cell": {"a": 9.887, "c": 2.794}, "sites": [["Ni", "3j", 0.1154, 0.4079, 0], ["Ni", "3j", 0.4085, 0.2422, 0], ["Ni", "3k", 0.0495, 0.7884, 0.5], ["Ni", "3k", 0.5156, 0.1003, 0.5], ["Pt", "1a", 0, 0, 0], ["Pt", "1d", "1/3", "2/3", 0.5], ["Si", "1e", "2/3", "1/3", 0], ["Si", "3j", 0.0874, 0.6235, 0], ["Si", "3k", 0.2448, 0.043, 0.5]], "relaxed_in": "r²SCAN", "before_relaxation": {"source": "a calculated one from the Alexandria database", "space_group": "P-6", "cell": {"a": 9.983, "c": 2.83}, "sites": [["Ni", "3j", 0.1155, 0.4083, 0], ["Ni", "3j", 0.4085, 0.2419, 0], ["Ni", "3k", 0.0493, 0.7887, 0.5], ["Ni", "3k", 0.5159, 0.1, 0.5], ["Pt", "1a", 0, 0, 0], ["Pt", "1d", "1/3", "2/3", 0.5], ["Si", "1e", "2/3", "1/3", 0], ["Si", "3j", 0.0881, 0.6242, 0], ["Si", "3k", 0.2444, 0.0427, 0.5]]}}, "values": {"formation_energy_eV_per_atom": -0.508, "energy_above_hull_meV_per_atom": 57, "cohesive_energy_eV_per_atom": 5.26, "band_gap_eV": 0.0, "states_at_fermi_level_per_eV_per_atom": 0.38, "unenhanced_sommerfeld_coefficient_mJ_per_K2_per_mol_of_atoms": 0.9, "density_g_per_cm3": 9.06, "volume_Å3_per_atom": 11.26, "magnetic_order": "none", "formation_energy_with_spin_orbit_eV_per_atom": -0.502, "band_gap_with_spin_orbit_eV": 0.0, "states_at_fermi_level_with_spin_orbit_per_eV_per_atom": 0.38, "dimensions_of_bonding": 3, "is_polar": false, "nearest_neighbours_Å": {"Ni–Si": 2.24, "Pt–Si": 2.64}, "neighbours": {"Ni1 and Ni3": "4 Si at 2.28 to 2.35 Å, 6 Ni at 2.48 to 2.79 Å and 2 Pt at 2.76 Å", "Ni2": "4 Si (1 at 2.24, 2 at 2.29 and 1 at 2.37 Å) and 8 Ni (2 at 2.48, 4 at 2.56 and 2 at 2.79 Å)", "Ni4": "5 Si (2 at 2.41, 1 at 2.44 and 2 at 2.46 Å) and 8 Ni (4 at 2.56, 2 at 2.58 and 2 at 2.79 Å)", "Pt1 and Pt2": "6 Si at 2.64 to 2.65 Å, 6 Ni at 2.76 Å and 2 Pt at 2.79 Å", "Si1": "9 Ni (3 at 2.24 and 6 at 2.46 Å)", "Si2 and Si3": "7 Ni at 2.28 to 2.44 Å and 2 Pt at 2.64 to 2.65 Å"}, "shortest_distances_of_other_pairs_Å": {"Si–Si": 2.79}, "lowest_mixture_of_other_formulas": [{"formula": "Ni2Si", "space_group": "Pnma", "share_of_atoms": 0.714, "formation_energy_eV_per_atom": -0.529, "structure_is_from": "the Materials Project"}, {"formula": "NiPtSi", "space_group": "P4/nmm", "share_of_atoms": 0.286, "formation_energy_eV_per_atom": -0.656, "structure_is_from": "OQMD"}], "energy_above_that_mixture_meV_per_atom": 57}, "notes_on_the_results": {"notes": ["The relaxed crystal is itself among the listed phases, one from Alexandria.", "No lower state came from starting with parallel spins."]}, "run_times": {"relaxation_and_ground_state": ["The learned potential PET-OMat, first guess at the structure, which DFT may not use (21 atoms): 10 s on 4 vCPUs (AMD EPYC).", "r²SCAN single point, 5 runs (21 atoms): from 18 s (208 k-points, light settings) to 79 s (208 k-points, spin-polarised, light settings) on 4 vCPUs, summing to 3.4 min.", "r²SCAN relaxation, 2 runs (21 atoms): 76 s (208 k-points, 6 steps) and 2.3 min (450 k-points, 5 steps) on 4 vCPUs (Intel Xeon).", "r²SCAN single point with band energies (21 atoms, 224 k-points, bands at 140 k-points): 3.1 min on 4 vCPUs (Intel Xeon).", "r²SCAN single point with density of states (21 atoms, 99 k-points, 792-point k-mesh for the density of states): 69 s on 4 vCPUs (Intel Xeon 6975P-C).", "r²SCAN+SOC single point with density of states (21 atoms, 99 k-points, 792-point k-mesh for the density of states): 80 s on 16 vCPUs (AMD EPYC).", "Together these used 67 vCPU-minutes."]}}